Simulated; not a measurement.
{"subject": "A step of wet etching: the W–N bond of WO₂(OH)–NHWO₂OH, attacked in water by HCl, with 3 further water molecules", "context": "The cluster is a free molecule that stands for one site of the oxidised surface of a nitride of W, with no lattice to hold it. A metal starts with at most four neighbours here, fewer than it has in many solids, and so may react far more easily than its film. Its levels include its uptake of water, which is taken to be fast, so they aren't like for like with a nonmetal's. It can take up only the case's own few waters, which it shares with any second metal, so it may still have too few. The etchant is met in hydrochloric acid and the SC-2 clean. Clusters and etchants are crossed systematically, so this needn't be a workable etch, and one step's rate isn't a film's etch rate.", "cluster_smiles": "[O]=[W](=[O])([OH])[NH:2][W:1](=[O])(=[O])[OH]", "etchant_smiles": "[ClH:3]", "numbered_atoms": "1 is the centre, 2 leaves it, and 3 or an atom like it attacks. Protons on N, O, S and halogens are free to move, so the names are of the starting forms.", "total_charge": 0, "method": {"search": "A learned potential (OrbMol-v2), with a correction for the solvent that we fitted to DFT, searched at random for the complexes, intermediates and saddles, with protons passing directly or by way of the other molecules. It kept only paths on which the named etchant breaks the named bond, though a water may bind the centre too, and which leave the cluster's other bonds whole. So an attack by another of the molecules, on another bond or on a capping group may be faster. It also left out structures with a further bridge to a metal, which can be much lower. Most of that search ran on a quicker network that we taught to copy the potential, which then refined the lowest. A second search tried more of the waters on each metal, and other ways of sharing them and their protons, at the minima and saddles of the likelier paths, and a third did so again at those that then seemed to decide the barrier. DFT converged those that seemed clearly lower, and ωB97M-V chose among them. B3LYP-D4 binds each of a metal's ligands about 10 kJ/mol more weakly than ωB97M-V. That, and its liking for H₃O⁺, were then allowed for in choosing those forms, the paths and the side wells. All structures are closed shells, so no path by way of radicals, or of the solid's own electrons and holes, was searched.", "structures_and_vibrations": "B3LYP-D4 in PySCF, in a C-PCM continuum of water with SMD's radii (but at least 2 Å for metals), then converged the lowest candidates, followed each saddle downhill to both its ends by relaxations in short steps, and gave the vibrations, by differences of its forces. Its basis is def2-SVP on H to F, and def2-TZVP on heavier atoms without the main groups' f functions, with diffuse functions on N, chalcogens and halogens. Every structure, vibration and energy here is from DFT or beyond. ", "energies": "Final energies are single points by PySCF, in the def2-TZVPD basis with density fitting, in SMD's continuum of water at 25 °C, with SMD18's radii for Br and I and at least 2 Å for each metal. Elements past Kr have def2's scalar-relativistic core potentials, and there is no other relativity, no spin–orbit coupling and no counterpoise correction. The second continuum is C-PCM, with 1.2 times the van der Waals radii (1.32 Å for H, and at least 2.4 Å for metals) and no surface tensions. The values in a vacuum are on the same structures. There most ions with two or more negative charges don't bind their last electrons, which only the basis holds in. CCSD(T) is a composite estimate of its basis limit in a vacuum, with ωB97M-V's solvation energy added: Hartree–Fock in quadruple zeta, MP2's correlation extrapolated from triple and quadruple zeta (both by PySCF), and Psi4's DLPNO-CCSD(T) less its local MP2 in triple zeta, with its normal cut-offs, but for a tight one on pairs and looser ones on triples. The bases are jun-cc-pV(n+d)Z for H, B to F and Al to Cl, cc-pwCVnZ for the d block, and aug-cc-pwCVnZ less its highest diffuse shell for the heavier p block, with core potentials from Cu on. The d block's outer cores and the heavier p block's d shells are correlated, and other cores are frozen. On 14 small reactions of ours, the local approximation was 0.014 eV (0.6% of their mean size) from canonical CCSD(T) on average, and at most 0.04 eV (3%), and bound every complex a little too weakly.", "charges_and_bond_orders": "Charges, Wiberg's bond orders (both in intrinsic atomic orbitals) and frontier levels are ωB97M-V's in SMD. Atoms are numbered by their lines in that point's own structure, and angles are in degrees.", "free_energies": "A free energy adds to each method's energy the zero-point and thermal terms of a rigid rotor and harmonic oscillator, with Grimme's free-rotor entropy for soft modes, at 1 mol/L. Each state is the lowest arrangement that was found for it, with no symmetry number or entropy of conformers, so values are for one bond. Changes of conformer and of hydrogen bonds, the moves of protons away from an intermediate's centre or within the reactants' and products' complexes, and a metal's uptake of water are all taken to be fast.", "barriers_and_rates": "The barrier is the largest rise in free energy along the path, from the separate reactants, their complex, or any intermediate that is reached before that rise's top. B3LYP-D4, with estimated thermal terms, judges which minima off the path are so reached. But where such a minimum seemed deep enough to raise the barrier, and its way in lay within about 30 kJ/mol of that top, ωB97M-V at 25 °C settles it for all methods. Every method's barrier is along the path that is lowest by ωB97M-V, which needn't be its own lowest. Rates are Eyring's, with no tunnelling or recrossing. The continuum is that of pure water at 25 °C at every temperature, which is a rough stand-in for a hot or concentrated bath, and its own entropy is counted in the energy. Bringing molecules together costs a gas's entropy here, so a barrier from the separate reactants probably grows too fast with temperature, by roughly 15 kJ/mol in 100 K, and these rates give no reliable activation energy."}, "known_errors": "These calculations missed their check against measurements, in every method. On 31 measured rates of molecules in water, ωB97M-V's barriers are 13 kJ/mol (17%) off on average, which is over a hundredfold in rate. It orders 49 of 53 clearly different pairs of molecules' rates rightly, but its differences are about as far off as the measured ones are large. Against 19 etch rates of Si, Ge and their compounds, each taken as one site's barrier, it's 27 kJ/mol (30%) off, and orders only 16 of 21 clear pairs rightly, so it doesn't predict selectivities. Its 22 activation energies are 30 kJ/mol (51%) too low on average. No molecule tested an oxidation, fluoride's attack on Si, or any bond of Si or Ge but Si–O, and nothing tested HfO₂, ZrO₂, a low-k film or any III–V compound but AlN. For metals, ωB97M-V's barriers are 15 kJ/mol (29%) too low on average for eight exchanges on dissolved Al and Ga. Against nine etch rates of metals' oxides they are 44 (54%) too low, and order only 8 of 14 clear pairs rightly. In our own tests, three new searches in place of the one, with an earlier and less thorough way of following them up, moved 102 barriers by 4 kJ/mol (6%) on average, 13 of them by over 10, and by at most 26. Converging and vibrating the structures again in a triple-zeta basis on every atom moved 21 smaller cases' barriers by 1.2 kJ/mol (1.4%) on average, and by at most 4. The forces leave out the grid's response. Adding it, on a finer grid, moved 34 structures' free energies by 0.3 kJ/mol on average (0.4% of a typical barrier), and by at most 3.", "separate_reactants": {"about": "The zero of every level is the cluster alone at 1 mol/L, and the etchant together with its waters at 1 mol/L, each in the continuum. That leaves out the coming together of Cl⁻ and H₃O⁺ from a dilute bath, whose free energy is +22 kJ/mol by ωB97M-V at 1 mol/L, from three waters round each. Its metal has taken up no more water there, so the other levels include any that it then binds.", "cluster": {"centre": "W6", "centre's_charge": 2.09, "centre's_neighbours": [{"atoms": "W6–N5", "group": "NH(W), which leaves", "length_ang": 1.965, "bond_order": 0.86, "charge": -1.01, "hydrogen_bonds_accepted": 0}, {"atoms": "W6–O7", "group": "O", "length_ang": 1.73, "bond_order": 1.67, "charge": -0.71, "hydrogen_bonds_accepted": 0, "angle_from_the_leaving_atom": 108}, {"atoms": "W6–O8", "group": "OH", "length_ang": 1.885, "bond_order": 0.89, "charge": -0.78, "hydrogen_bonds_accepted": 0, "angle_from_the_leaving_atom": 112}, {"atoms": "W6–O9", "group": "O", "length_ang": 1.725, "bond_order": 1.7, "charge": -0.7, "hydrogen_bonds_accepted": 0, "angle_from_the_leaving_atom": 108}], "highest_filled_eV": -10.733, "lowest_empty_eV": -0.063}, "etchant_with_its_waters": {"molecules": "Cl⁻ + H₃O⁺ + 2 H₂O", "highest_filled_eV": -9.665}}, "mechanism": "binding first: the metal takes a new group, beside its waters or in place of one, and the bond breaks afterwards", "lowest_path_found": [{"point": "the reactants' complex", "molecules": "W₂H₁₀NO₉⁺ + Cl⁻", "free_energy_at_25_C_kJ_per_mol": {"ωB97M-V": -50.3, "PBE0-D3(BJ)": -29.4, "r²SCAN-D4": -40.2, "LC-ωPBE-D3(BJ)": -54.0, "ωB97M-V in C-PCM": -69.3}, "energy_without_thermal_terms_by_ωB97M-V_kJ_per_mol": -127.8, "centre": "W6", "centre's_charge": 2.09, "centre's_neighbours": [{"atoms": "W6–N5", "group": "NH₂(W), which leaves", "length_ang": 2.11, "bond_order": 0.59, "charge": -0.93, "hydrogen_bonds_accepted": 0}, {"atoms": "W6–O7", "group": "O", "length_ang": 1.721, "bond_order": 1.77, "charge": -0.64, "hydrogen_bonds_accepted": 0, "angle_from_the_leaving_atom": 93}, {"atoms": "W6–O8", "group": "O", "length_ang": 1.731, "bond_order": 1.66, "charge": -0.69, "hydrogen_bonds_accepted": 1, "angle_from_the_leaving_atom": 109}, {"atoms": "W6–O12", "group": "OH", "length_ang": 1.902, "bond_order": 0.85, "charge": -0.79, "hydrogen_bonds_accepted": 0, "angle_from_the_leaving_atom": 132}, {"atoms": "W6–O13", "group": "OH₂", "length_ang": 2.266, "bond_order": 0.25, "charge": -0.74, "hydrogen_bonds_accepted": 0, "angle_from_the_leaving_atom": 76}]}, {"point": "saddle 1", "what": "Between the two ends of its descents, W6–Cl10 forms.", "unstable_mode_per_cm": "55i", "that_mode_mostly_changes": ["W6–Cl10"], "free_energy_at_25_C_kJ_per_mol": {"ωB97M-V": -30.1, "PBE0-D3(BJ)": -7.1, "r²SCAN-D4": -20.3, "LC-ωPBE-D3(BJ)": -33.8, "ωB97M-V in C-PCM": -54.8}, "energy_without_thermal_terms_by_ωB97M-V_kJ_per_mol": -110.1, "centre": "W6", "centre's_charge": 2.04, "centre's_neighbours": [{"atoms": "W6–N5", "group": "NH₂(W), which leaves", "length_ang": 2.163, "bond_order": 0.51, "charge": -0.93, "hydrogen_bonds_accepted": 0}, {"atoms": "W6–O7", "group": "O", "length_ang": 1.728, "bond_order": 1.73, "charge": -0.67, "hydrogen_bonds_accepted": 0, "angle_from_the_leaving_atom": 90}, {"atoms": "W6–O8", "group": "O", "length_ang": 1.719, "bond_order": 1.75, "charge": -0.66, "hydrogen_bonds_accepted": 0, "angle_from_the_leaving_atom": 101}, {"atoms": "W6–Cl10", "group": "Cl", "length_ang": 3.537, "bond_order": 0.05, "charge": -0.76, "hydrogen_bonds_accepted": 2, "angle_from_the_leaving_atom": 66}, {"atoms": "W6–O12", "group": "OH", "length_ang": 1.913, "bond_order": 0.84, "charge": -0.8, "hydrogen_bonds_accepted": 0, "angle_from_the_leaving_atom": 146}, {"atoms": "W6–O13", "group": "OH₂", "length_ang": 2.21, "bond_order": 0.31, "charge": -0.72, "hydrogen_bonds_accepted": 0, "angle_from_the_leaving_atom": 80}]}, {"point": "intermediate 1", "what": "an intermediate with the bond whole, and a new group other than water on the metal", "molecules": "W₂H₁₀NO₉Cl", "free_energy_at_25_C_kJ_per_mol": {"ωB97M-V": -61.8, "PBE0-D3(BJ)": -36.7, "r²SCAN-D4": -51.0, "LC-ωPBE-D3(BJ)": -67.2, "ωB97M-V in C-PCM": -99.7}, "energy_without_thermal_terms_by_ωB97M-V_kJ_per_mol": -139.1, "centre": "W6", "centre's_charge": 1.9, "centre's_neighbours": [{"atoms": "W6–N5", "group": "NH₂(W), which leaves", "length_ang": 2.102, "bond_order": 0.61, "charge": -0.95, "hydrogen_bonds_accepted": 0}, {"atoms": "W6–O7", "group": "O", "length_ang": 1.725, "bond_order": 1.76, "charge": -0.64, "hydrogen_bonds_accepted": 0, "angle_from_the_leaving_atom": 97}, {"atoms": "W6–O8", "group": "O", "length_ang": 1.725, "bond_order": 1.75, "charge": -0.64, "hydrogen_bonds_accepted": 0, "angle_from_the_leaving_atom": 96}, {"atoms": "W6–O9", "group": "OH₂", "length_ang": 2.249, "bond_order": 0.28, "charge": -0.75, "hydrogen_bonds_accepted": 0, "angle_from_the_leaving_atom": 76}, {"atoms": "W6–Cl10", "group": "Cl", "length_ang": 2.398, "bond_order": 0.65, "charge": -0.48, "hydrogen_bonds_accepted": 0, "angle_from_the_leaving_atom": 154}, {"atoms": "W6–O12", "group": "OH₂", "length_ang": 2.316, "bond_order": 0.23, "charge": -0.74, "hydrogen_bonds_accepted": 0, "angle_from_the_leaving_atom": 86}]}, {"point": "saddle 2", "what": "Between the two ends of its descents, W6–N5 breaks.", "unstable_mode_per_cm": "78i", "that_mode_mostly_changes": ["N5–W6"], "free_energy_at_25_C_kJ_per_mol": {"ωB97M-V": -32.4, "PBE0-D3(BJ)": -19.0, "r²SCAN-D4": -31.3, "LC-ωPBE-D3(BJ)": -35.4, "ωB97M-V in C-PCM": -58.9}, "energy_without_thermal_terms_by_ωB97M-V_kJ_per_mol": -107.9, "centre": "W6", "centre's_charge": 1.97, "centre's_neighbours": [{"atoms": "W6–N5", "group": "NH₂(W), which leaves", "length_ang": 3.174, "bond_order": 0.05, "charge": -0.93, "hydrogen_bonds_accepted": 0}, {"atoms": "W6–O7", "group": "OH", "length_ang": 1.885, "bond_order": 0.89, "charge": -0.78, "hydrogen_bonds_accepted": 0, "angle_from_the_leaving_atom": 88}, {"atoms": "W6–O8", "group": "O", "length_ang": 1.72, "bond_order": 1.76, "charge": -0.64, "hydrogen_bonds_accepted": 0, "angle_from_the_leaving_atom": 171}, {"atoms": "W6–O9", "group": "O", "length_ang": 1.746, "bond_order": 1.58, "charge": -0.71, "hydrogen_bonds_accepted": 1, "angle_from_the_leaving_atom": 72}, {"atoms": "W6–Cl10", "group": "Cl", "length_ang": 2.413, "bond_order": 0.62, "charge": -0.51, "hydrogen_bonds_accepted": 0, "angle_from_the_leaving_atom": 74}, {"atoms": "W6–O12", "group": "OH₂", "length_ang": 2.179, "bond_order": 0.34, "charge": -0.72, "hydrogen_bonds_accepted": 0, "angle_from_the_leaving_atom": 73}]}, {"point": "the products' complex", "molecules": "WH₅O₅Cl + WH₅NO₄", "free_energy_at_25_C_kJ_per_mol": {"ωB97M-V": -104.7, "PBE0-D3(BJ)": -87.4, "r²SCAN-D4": -102.9, "LC-ωPBE-D3(BJ)": -110.5, "ωB97M-V in C-PCM": -135.3}, "energy_without_thermal_terms_by_ωB97M-V_kJ_per_mol": -182.2, "centre": "W6", "centre's_charge": 1.97, "centre's_neighbours": [{"atoms": "W6–N5", "group": "NH₃(W), which leaves", "length_ang": 5.823, "bond_order": 0, "charge": -0.79, "hydrogen_bonds_accepted": 0}, {"atoms": "W6–O7", "group": "OH", "length_ang": 1.897, "bond_order": 0.85, "charge": -0.8, "hydrogen_bonds_accepted": 0}, {"atoms": "W6–O8", "group": "O", "length_ang": 1.731, "bond_order": 1.7, "charge": -0.68, "hydrogen_bonds_accepted": 0}, {"atoms": "W6–O9", "group": "O", "length_ang": 1.736, "bond_order": 1.66, "charge": -0.66, "hydrogen_bonds_accepted": 1}, {"atoms": "W6–Cl10", "group": "Cl", "length_ang": 2.441, "bond_order": 0.59, "charge": -0.53, "hydrogen_bonds_accepted": 0}, {"atoms": "W6–O12", "group": "OH₂", "length_ang": 2.287, "bond_order": 0.25, "charge": -0.75, "hydrogen_bonds_accepted": 0}, {"atoms": "W6–O13", "group": "OH₂", "length_ang": 2.321, "bond_order": 0.22, "charge": -0.73, "hydrogen_bonds_accepted": 0}]}], "barrier": {"at_25_C_kJ_per_mol": {"ωB97M-V": 29.4, "PBE0-D3(BJ)": 22.3, "r²SCAN-D4": 19.9, "LC-ωPBE-D3(BJ)": 31.8, "ωB97M-V in C-PCM": 40.9}, "range_over_the_methods_kJ_per_mol": 21.0, "that_range_as_percent_of_ωB97M-V's_barrier": 71, "by_ωB97M-V_it_runs": "from intermediate 1 to saddle 2", "its_parts_by_ωB97M-V_kJ_per_mol": {"energy_in_a_vacuum": -10.6, "the_continuum": 41.7, "zero_point_energy": -4.2, "thermal_enthalpy": -2.6, "minus_T_times_entropy": 5.1}, "the_same_rise_by_the_structures'_B3LYP-D4_kJ_per_mol": 16.5}, "rates": [{"celsius": 25, "barrier_by_ωB97M-V_kJ_per_mol": 29.4, "log10_of_the_rate_per_second_with_1_mol_per_L_of_etchant_with_its_parts_together": {"ωB97M-V": 7.6, "PBE0-D3(BJ)": 8.9, "r²SCAN-D4": 9.3, "LC-ωPBE-D3(BJ)": 7.2, "ωB97M-V in C-PCM": 5.6}}, {"celsius": 80, "barrier_by_ωB97M-V_kJ_per_mol": 30.4, "log10_of_the_rate_per_second_with_1_mol_per_L_of_etchant_with_its_parts_together": {"ωB97M-V": 8.4, "PBE0-D3(BJ)": 9.5, "r²SCAN-D4": 9.8, "LC-ωPBE-D3(BJ)": 8.0, "ωB97M-V in C-PCM": 6.7}}], "net_reaction": {"about": "That bond's reaction with the neutral reagent, between separate molecules in the continuum with no explicit water, each at 1 mol/L but for water, which is pure. The form of [NH2][W](=[O])(=[O])[OH] that is used has NH₃(W) and O(W) in place of the named form's NH₂(W) and OH(W), since none was found that is clearly lower by ωB97M-V. Against eight measured equilibria, ωB97M-V's net reactions are 28 kJ/mol (109%) too favourable for the four in which HF replaces a borate's OH, and 6 (47%) off on average for the rest.", "smiles": "Cl + [O]=[W](=[O])([OH])[NH][W](=[O])(=[O])[OH] >> [NH2][W](=[O])(=[O])[OH] + [O]=[W](=[O])([OH])[Cl]", "free_energy_at_25_C_kJ_per_mol": {"ωB97M-V": -54.2, "PBE0-D3(BJ)": -57.9, "r²SCAN-D4": -62.7, "LC-ωPBE-D3(BJ)": -51.9, "CCSD(T)": -65.1, "ωB97M-V in C-PCM": -55.2}, "energy_without_thermal_terms_by_ωB97M-V_kJ_per_mol": -60.3}, "other_saddles_or_held_points": {"about": "These are the structures' own B3LYP-D4 energies, with no thermal terms, above the reactants' complex. None is on the paths above.", "list": [{"between": ["intermediate 1", "a side reaction's product"], "is_a_saddle": true, "energy_kJ_per_mol": 33.4, "changing_bonds_ang": ["O–W 3.42", "W–Cl 3.80"]}, {"between": ["the reactants' complex", "a side reaction's product"], "is_a_saddle": true, "energy_kJ_per_mol": 44.2, "changing_bonds_ang": ["W–Cl 3.53"]}, {"between": ["the reactants' complex", "an intermediate with the bond whole, and a new group other than water on the metal"], "is_a_saddle": true, "energy_kJ_per_mol": 52.9, "changing_bonds_ang": ["W–Cl 3.52"]}, {"between": ["intermediate 1", "an intermediate with the bond whole, and a new group other than water on the metal"], "is_a_saddle": true, "energy_kJ_per_mol": 63.8, "changing_bonds_ang": ["N–H 1.32", "O–H 1.57", "O–H 1.20", "O–H 1.02"]}]}, "starts_in_the_search": 10054, "series": ["MO₂(OH)–NHMO₂OH, in which what changes is the element M", "WO₂(OH)–NHWO₂OH with each etchant"], "structures_ang": {"the separate cluster": ["O 1.040 -1.077 -1.860", "W 0.674 -1.656 -0.275", "O 2.083 -2.374 0.423", "O -0.694 -2.953 -0.305", "N 0.185 -0.097 0.815", "W -0.658 1.573 0.216", "O -1.735 1.180 -1.079", "O 0.614 2.803 -0.432", "O -1.555 2.213 1.544", "H -1.362 -2.948 -1.013", "H 0.420 -0.152 1.815", "H 0.988 3.489 0.150"], "the reactants' complex": ["O 0.259 2.226 -2.350", "W -0.044 0.561 -1.994", "O 1.385 -0.273 -2.486", "O -1.266 0.064 -3.379", "N 0.744 0.904 0.084", "W 1.824 -0.561 1.153", "O 3.304 -0.146 0.378", "O 1.418 -2.127 0.539", "O -0.779 -1.357 -1.049", "Cl -2.874 -0.875 1.144", "O -1.947 1.241 -0.917", "O 2.375 -0.664 2.970", "O -0.101 -0.341 2.327", "H -2.029 0.641 -3.552", "H 1.385 1.695 -0.052", "H -1.505 -1.326 -0.371", "H -0.025 1.271 0.653", "H -1.937 2.146 -0.563", "H -0.081 -0.729 3.217", "H 3.324 -0.578 3.166", "H -2.354 0.666 -0.216", "H -0.070 -1.902 -0.646", "H -1.005 -0.534 1.945"], "saddle 1": ["O -2.225 -1.284 -1.227", "W -1.378 0.194 -0.955", "O -2.013 0.805 0.544", "O -2.165 1.407 -2.201", "N 0.321 -0.872 -0.095", "W 0.624 -1.501 1.952", "O 1.789 -2.664 1.427", "O -0.834 -2.359 2.253", "O 0.218 1.809 -0.919", "Cl 2.566 1.288 0.972", "O -0.059 -0.377 -2.774", "O 1.462 -1.107 3.625", "O -0.028 0.582 2.302", "H -2.164 1.205 -3.151", "H 1.195 -0.391 -0.348", "H 1.038 1.751 -0.354", "H 0.361 -1.757 -0.614", "H 0.400 0.343 -3.240", "H 0.712 1.186 2.036", "H 1.056 -0.437 4.201", "H -0.524 -0.888 -3.457", "H 0.477 2.215 -1.763", "H -0.831 0.853 1.787"], "intermediate 1": ["O -1.144 -2.754 -1.704", "W -0.164 -1.463 -1.078", "O 0.034 -0.346 -2.407", "O 1.589 -2.259 -1.143", "N 0.965 0.009 0.402", "W 0.992 2.103 0.584", "O 1.644 2.174 2.179", "O 2.363 2.341 -0.435", "O -1.065 1.508 1.274", "Cl -0.005 4.283 0.627", "O -1.638 -0.587 -0.090", "O -0.199 2.112 -1.403", "O -0.127 -2.606 0.997", "H 1.816 -3.068 -0.659", "H 0.719 -0.364 1.324", "H -1.767 2.178 1.287", "H 1.945 -0.258 0.264", "H -2.449 -1.101 0.043", "H -1.425 0.699 0.780", "H -1.156 2.268 -1.340", "H -0.099 1.271 -1.919", "H 0.156 -3.535 0.967", "H -0.987 -2.608 1.449"], "saddle 2": ["O 0.552 -0.578 -2.424", "W 0.401 1.412 -1.223", "O 0.842 1.937 -3.005", "O 0.022 2.916 -0.474", "N -1.250 0.476 -0.710", "W -0.450 -2.172 0.847", "O 1.314 -1.517 0.939", "O -0.269 -3.675 1.662", "O -0.534 -2.554 -0.855", "Cl -2.843 -1.950 1.063", "O 1.158 1.237 2.469", "O -0.660 -0.600 2.342", "O 1.770 0.802 -0.287", "H 0.784 2.119 2.621", "H -1.947 0.944 -0.132", "H 0.043 0.139 2.410", "H -1.678 -0.232 -1.304", "H 1.505 1.260 1.552", "H 0.160 -0.569 -3.312", "H -1.530 -0.219 2.542", "H 1.560 -0.683 0.450", "H 0.199 -1.383 -1.970", "H 0.851 2.890 -3.200"], "the products' complex": ["O 1.970 0.241 0.268", "W 1.078 1.377 1.606", "O 1.865 2.391 2.773", "O 0.713 2.625 0.226", "N 1.796 -0.356 2.887", "W -1.850 0.147 -1.625", "O -1.847 -0.499 0.159", "O -3.543 0.305 -1.949", "O -1.307 1.778 -1.382", "Cl -1.233 0.022 -3.984", "O -0.532 0.933 2.121", "O 0.274 -0.699 -1.557", "O -2.152 -2.130 -1.958", "H 0.016 2.380 -0.436", "H 2.818 -0.438 2.923", "H 1.433 -1.260 2.568", "H 1.480 -0.233 3.854", "H -1.372 -2.691 -1.809", "H -1.363 -0.006 0.866", "H 0.897 -0.354 -0.853", "H 0.768 -0.679 -2.392", "H 2.625 -0.435 0.497", "H -2.533 -2.420 -2.804"]}, "run_times": ["search by a learned potential (OrbMol-v2) plus a model of solvation, 9 runs (8 to 23 atoms): 17 to 1,344 s each on 16 vCPUs (AMD EPYC, Intel Xeon).", "convergence of saddles, with the descents to their ends, by B3LYP-D4 in C-PCM water, in PySCF, 9 runs (23 atoms): 464 to 2,706 s each on 16 vCPUs (AMD EPYC, Intel Xeon).", "relaxation of the lowest candidates by B3LYP-D4 in C-PCM water, in PySCF, 8 runs (23 atoms): 363 to 750 s each on 16 vCPUs (AMD EPYC, Intel Xeon).", "vibrations by B3LYP-D4 in C-PCM water, in PySCF, 6 runs (23 atoms): 521 to 690 s each on 32 vCPUs (AMD EPYC).", "def2-TZVPD single points in PySCF, in four functionals in SMD water, and in ωB97M-V also in C-PCM and a vacuum, 10 runs (23 atoms): 588 to 1,082 s each on 8 vCPUs (AMD EPYC, Intel Xeon).", "relaxation of the lowest candidates by B3LYP-D4 in C-PCM water, in PySCF (12 atoms): 436 s on 8 vCPUs (Intel Xeon).", "vibrations by B3LYP-D4 in C-PCM water, in PySCF (12 atoms): 219 s on 16 vCPUs (AMD EPYC).", "relaxation of the lowest candidates by B3LYP-D4 in C-PCM water, in PySCF, 5 runs (2 to 11 atoms): 16 to 324 s each on 4 vCPUs (AMD EPYC).", "vibrations by B3LYP-D4 in C-PCM water, in PySCF, 5 runs (2 to 11 atoms): 7 to 170 s each on 4 vCPUs (AMD EPYC, Intel Xeon).", "search by a learned potential (OrbMol-v2) plus a model of solvation, 3 runs (2 to 8 atoms): 9 to 116 s each on 4 vCPUs (AMD EPYC).", "def2-TZVPD single points in PySCF, in four functionals in SMD water, and in ωB97M-V also in C-PCM and a vacuum, 6 runs (2 to 12 atoms): 9 to 592 s each on 4 vCPUs (AMD EPYC, Intel Xeon)."]}